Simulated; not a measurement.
{"step": "AlH3(N(CH3)3)* → AlH3* + N(CH3)3*", "covered_by": "acac*, 4 in the cell, or 2.3 a nm²", "abbreviations": {"acac": "acetylacetonate, C5H7O2"}, "face": "Mo(110)", "about": "Part of a network of reactions for the thermal atomic layer deposition of Mo on itself. The slab was cut from the crystal at rev-vdW-DF2's lattice (a = 3.149 Å), and is 6.7 Å thick, with its lowest 50% of atoms held. In rev-vdW-DF2's tests of this slab with Cl, CO and an adatom, a finer k-mesh than the energies' moved an energy of adsorption by up to 0.03 eV (1.5%), a wider cell (where the site was the same) by 0.02 eV (0.8%), and more held layers by 0.02 eV (0.9%), where the percentages are of those energies' mean size. ", "method": "Plane-wave PAW DFT in our DFT code. rev-vdW-DF2 made the structures and vibrations, from starts that learned potentials proposed, and r²SCAN+rVV10, optB88-vdW and RPBE are single points on those structures. optB88-vdW is close kin to rev-vdW-DF2, so their agreement shows little. RPBE has no dispersion, so it binds large fragments too weakly, to the slab and to each other. A star marks what is adsorbed. Energies are electronic, with no zero-point energy unless they say so. PET-MAD ran with D3 dispersion. The slab is Mo100, with its lowest 50 atoms held, in a cell of 1.75 nm² by 27.5 Å, with a dipole correction. Its k-mesh is 2×2 shifted for structures and 3×3 for energies, which are extrapolated from a Gaussian smearing of 0.2 eV. Each energy had a search for lower electronic states. rev-vdW-DF2's also tested for a magnet, and the other methods have spin only where it found one. In a bond or a structure the slab's atoms are marked (s) and the layer's (l), and z is from the slab's highest atom under the layer alone. Atoms count as bonded within 1.22 times the sum of their covalent radii plus 0.1 Å, and hollows of different stacking aren't told apart. Wavenumbers are with the slab held still, so by the reduced mass the stretch of a bond to one of its atoms is too low, by up to about half where that atom is much the lighter. The layer is held still too, so the stretch of a heavy atom's bond to one of its light atoms can be several times too low. The layer's copies are spectators, and whatever the equation names is added to them. Every structure has that same count, which stay whole on the slab but are arranged anew, and its energy is taken against the layer alone, as its own search arranged it, which needn't be the lowest way. What is added can squeeze the spectators into the rest of a small cell, which can cost more than on a wide face at this coverage. Only a metal atom that is added, bare or in a complex, may bond to spectators, and not if one of its ligands is their like. Any other bond to one counts as another species, and so as another step. Whether such a layer would form, or last at a process's temperature, isn't tested here. Each reactant and product is at its lowest found, in a cell of its own with the whole layer. But AlH3(N(CH3)3)* was sought by landing the free molecule, so a lower form may lie behind a barrier. A path may pass through such a form, and the values still count from the given one.", "the_layer_alone_in_rev-vdW-DF2": {"copies_by_their_bonds": {"C to 1 Mo (×2); C to 2 Mo; O to 2 Mo (×2)": 3, "C to 2 Mo (×3); O to 2 Mo; O to 3 Mo": 1}}, "search": "The learned potential PET-MAD began 36 scans and 80 guesses with the bonds half made, and refined the lowest. DFT tried 3 of its lowest paths, and a lower one may exist. Moves between sites, of the spectators too, are taken to be faster than the step.", "known_errors": ["Against 15 barriers of small molecules on Ru, Rh, Ir and NiAl, derived from measurements (three are those of functionals that match molecular beams, one of them RPBE), the mean absolute error was 0.41 eV (46% of the mean size) in rev-vdW-DF2, 0.50 (55%) in r²SCAN+rVV10, 0.35 (39%) in optB88-vdW and 0.16 (18%) in RPBE. On average rev-vdW-DF2 put the 7 from the gas 0.56 eV (77%) too low, the 5 splittings on the surface 0.29 eV (31%) too low and the 3 recombinations 0.28 eV (22%) too high. In rev-vdW-DF2, 29 differences between them of over 0.2 eV (0.87 on average) were 58% off, and 86% had the right sign. So rev-vdW-DF2 missed our pass mark (0.2 eV and 25%, with differences under 50% off and 85% right in sign). RPBE met it. Trends between faces are barely tested. No measured case had a halogen, a precursor or a large ligand, or was on Mo or a silicide.", "In all 26 whole reactions that were checked against tabulated enthalpies (of metal halides, carbonyls and RuO₄), all four methods put the way from the gaseous precursor to the film too far uphill, by a mean 1.6 to 1.9 eV a molecule (47% to 57% of the mean size). Their spread doesn't show this error, and how it's shared among the steps is unknown.", "That check is of clean faces. Among spectators only two values were checked, water's binding among O on Ru and CO's barrier to burning among O on Rh (with 0.44 of a layer, against the measured 0.5), and the mean absolute error was 0.18 eV (20% of the mean size) in rev-vdW-DF2, 0.33 (37%) in r²SCAN+rVV10, 0.18 (21%) in optB88-vdW and 0.27 (30%) in RPBE. These are too few for a pass.", "A lower arrangement may exist. A fragment that is no step's reactant has seldom had such a start.", "Of 161 random states and tops on covered faces, a search twice as long from another seed found one lower by over 0.1 eV for 29 (18%), by 1.12 eV at most, and only a higher one for 25. It found one for 1 of the 2 that had none.", "In 14 random cases with no spin in the narrower cells, VASP's r²SCAN+rVV10 gave the saddles' heights over their two ends within 0.008 eV of this program's on average (1.0% of their mean size), and 0.04 eV at worst."], "outcome": "On the lowest proposed path DFT couldn't converge this step's saddle, so the barrier is only an estimate, which may be too high or too low. The top is no stationary point: DFT relaxed it with its reacting coordinates held where PET-MAD's path was highest, and with springs on any other bond within the adsorbate that was about to part. Its distances from the slab were held too, as a first relaxation slid away from that point or was otherwise unsound. ", "top_above_the_reactants_eV": {"clean": {"rev-vdW-DF2": 1.39, "r²SCAN+rVV10": 1.5, "optB88-vdW": 1.38, "RPBE": 1.48}}, "top_above_the_free_molecule_eV": {"clean": {"rev-vdW-DF2": -2.15, "r²SCAN+rVV10": -2.45, "optB88-vdW": -2.04, "RPBE": -1.11}}, "entrance": "PET-MAD pressed the molecule through the layer onto the slab and lifted it off in several ways, and DFT relaxed only the highest point of the lowest one or two, with the height of its centre held and springs that keep its bonds from stretching far, which can raise it. A point whose layer then moved by over 0.8 Å is passed over, so the easiest way in may be lower. It lay 4.5 Å from the slab, and at -0.24 eV against the free molecule in rev-vdW-DF2. So no clear barrier over the gas was seen, but the potential may hide one further in. The layer moved by up to 0.5 Å in that relaxation, so a point further in may lie higher.", "in_rev-vdW-DF2": {"apart": {"AlH3(N(CH3)3)*": "Al to 3 Mo; H to 1 Mo (×3)"}, "at_the_top": {"bonds_to_the_slab_Å": {"Al1–Mo(s)": [2.54, 2.56, 2.56], "H15–Mo(s)": [1.95], "H16–Mo(s)": [1.93], "H17–Mo(s)": [1.91]}, "own_bonds_Å": {"C2–N6": 1.45, "N6–C7": 1.45, "N6–C11": 1.45, "Al1–H15": 1.72, "Al1–H16": 1.74, "Al1–H17": 1.75}, "bader_charge_e": -0.13, "bader_charges_e": {"Al1": 1.75, "C2": 0.34, "N6": -0.98, "C7": 0.35, "C11": 0.34}, "work_function_eV": {"the_layer_alone": 3.74, "with_it": 3.4}, "wavenumbers_cm-1": "34i 38 42 55 55 61 183 242 256 267 268 304 321 338 414 416 420 522 816 932 964 1033 1037 1038 1046 1086 1087 1165 1266 1270 1280 1314 1392 1392 1428 1428 1429 1431 1435 1446 1458 1459 2808 2810 2823 2966 2967 2968 3011 3013 3014", "to_the_nearest_spectators_Å": ["H15–H(l) 2.29", "H17–H(l) 2.49", "Al1–H(l) 2.98"]}}, "notes": ["Some of the clean face's values are from a cell of another width."], "doubts": ["Some of these results are doubtful; see the notes after them."], "notes_on_the_results": {"doubts": ["On PET-MAD 18 of 56 starts of AlH3(N(CH3)3)* broke up, so it may split where it reaches the slab, as most of those starts put it in a ready hole in the layer. Its state is only the lowest that stayed whole.", "In rev-vdW-DF2 1 of 3 starts of AlH3(N(CH3)3)* on the clean face didn't stay as they were. The lowest of those became AlH2(N(CH3)3)* + H*, 0.11 eV above the given state, which may be short-lived.", "On PET-MAD 71 of 112 starts of AlH3(N(CH3)3)* on the clean face broke up, so it may split as it lands. Its state is only the lowest that stayed whole."]}, "run_times": ["a search for a fragment's layers with the learned potential PET-MAD (212 atoms): 4,289 s on 16 vCPUs (AMD EPYC).", "anneals by molecular dynamics, and relaxations with a learned potential, and not DFT (156 atoms): 136 s on one shared H100.", "relaxations with a learned potential, and not DFT (156 atoms): 3 s on one shared H100.", "rev-vdW-DF2 relaxation of a slab in our DFT code, 4 runs (156 atoms): 498 to 811 s each on 16 vCPUs (AMD EPYC).", "a run of our DFT code that needed more memory, 2 runs (156 to 173 atoms): 229 to 304 s each on 16 vCPUs (AMD EPYC).", "rev-vdW-DF2 single point on a slab in our DFT code, with a search for lower electronic states, 2 runs (156 to 173 atoms): 485 to 960 s each on 32 vCPUs (AMD EPYC, Intel Xeon).", "a search for a fragment's poses with the learned potential PET-MAD (117 atoms): 1,320 s on 16 vCPUs (AMD EPYC).", "a search for a step's saddles with the learned potential PET-MAD, 2 runs (117 to 173 atoms): 4,865 to 7,638 s each on 16 vCPUs (Intel Xeon).", "a search for a fragment's poses among spectators with the learned potential PET-MAD (173 atoms): 2,068 s on 16 vCPUs (AMD EPYC).", "rev-vdW-DF2 search for a saddle and its ends in our DFT code, with the learned potential PET-MAD choosing the steps, 2 runs (173 atoms): 4,118 to 6,640 s each on 16 vCPUs (Intel Xeon).", "r²SCAN+rVV10 single point on a slab in our DFT code, with a search for lower electronic states, 2 runs (156 to 173 atoms): 510 to 627 s each on 16 vCPUs (AMD EPYC, Intel Xeon).", "optB88-vdW single point on a slab in our DFT code, with a search for lower electronic states, 2 runs (156 to 173 atoms): 144 to 343 s each on 16 vCPUs (AMD EPYC, Intel Xeon).", "RPBE single point on a slab in our DFT code, with a search for lower electronic states, 2 runs (156 to 173 atoms): 161 to 172 s each on 16 vCPUs (AMD EPYC, Intel Xeon).", "rev-vdW-DF2 single point on a slab in our DFT code, with a search for lower electronic states (156 atoms): 88 s on 16 vCPUs (AMD EPYC).", "rev-vdW-DF2 relaxation of a held top in our DFT code, with the learned potential PET-MAD choosing the steps, 2 runs (173 atoms): 290 to 392 s each on 16 vCPUs (AMD EPYC).", "rev-vdW-DF2 force constants of an adsorbate by finite differences in our DFT code, 3 runs (173 atoms): 1,254 to 3,144 s each on 16 vCPUs (AMD EPYC, Intel Xeon)."]}